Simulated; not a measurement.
{"formula": "CoSbP", "space_group": "P2_1/c", "property": "Seebeck coefficient against doping and temperature", "of": {"carriers": "electrons"}, "method": {"name": "Boltzmann equation at a constant relaxation time, on HSE06's bands with spin–orbit coupling, as our own script fitted them to its levels and r²SCAN's", "program": "The DFT code and BoltzTraP2 26.3.1", "known_error": "In our tests on 16 doped crystals with gaps under 1 eV in r²SCAN, it missed 66 measured coefficients by 20 μV/K in the median, and nine in ten by under 70."}, "notes": ["BoltzTraP2 interpolated the bands from 604 k-points that symmetry leaves distinct, and misses further points near the edges by about 2 meV.", "The undoped values hang on the gap, and the coefficient above all on the assumption that electrons and holes have the same relaxation time. At 300 K they hold only for a perfect crystal, since a real one's defects can outnumber so few carriers.", "Each mass is that of one parabolic band with as many electrons and the same conductivity or Seebeck coefficient. Those are of the electrons alone, and count the undoped crystal's own among them.", "The values without an axis are for grains of all orientations side by side. In so low a symmetry the axes are the conductivity's principal ones, which are found anew at each doping and temperature.", "While one sign of carrier conducts, the coefficient depends on how the relaxation time changes with energy, and not on its length. The second set of values has scattering in proportion to the density of states, which in doped crystals missed measurements by more, nearly always falling short, and sometimes had the wrong sign.", "Doping only moves the Fermi level in the static crystal's bands, which is crude at 10²¹ per cm³. Phonon drag and polarons are left out, and whether the crystal can be so doped or so heated isn't calculated.", "The remaining notes are on the crystal's structure and ground state.", "r²SCAN puts the magnetic metals Cr, Fe and Co too low in energy beside many of their compounds, so one that has been made can seem unstable, most of all where that element is among its competing phases."], "caution": "Some of these results are doubtful; see the notes after them.", "structure": {"cell": {"a": 6.02, "b": 5.94, "c": 6.021, "beta": 114.91}, "sites": [["Co", "4e", 0.2014, 0.0183, 0.2026], ["Sb", "4e", 0.3442, 0.6271, 0.1401], ["P", "4e", 0.1443, 0.1419, 0.8342]], "relaxed_in": "r²SCAN", "starting_structure": "a calculated one from the Alexandria database"}, "values": {"net_doping_per_cm3": [1e+18, 1e+19, 1e+20, 1e+21], "seebeck_coefficient_microvolt_per_K": {"300 K": [-475, -299, -126, -81], "600 K": [86, -232, -249, -130], "900 K": [89, 25, -263, -164]}, "seebeck_coefficient_with_scattering_by_density_of_states_microvolt_per_K": {"300 K": [-419, -255, -73, -38], "600 K": [202, -54, -139, -62], "900 K": [176, 154, -90, -90]}, "seebeck_coefficient_by_axis_microvolt_per_K": {"best conducting": {"300 K": [-476, -295, -121, -87], "600 K": [115, -238, -239, -137], "900 K": [154, 87, -296, -169]}, "second": {"300 K": [-492, -309, -141, -62], "600 K": [280, -323, -268, -104], "900 K": [-192, -225, -226, -139]}, "third": {"300 K": [-428, -299, -128, -84], "600 K": [-210, -9, -256, -142], "900 K": [225, 192, -191, -186]}}, "conductivity_over_relaxation_time_1e18_per_ohm_m_s": {"300 K": [0.042, 0.42, 4.1, 33], "600 K": [0.45, 0.54, 3.8, 34], "900 K": [2.3, 2.2, 4.0, 33]}, "conductivity_over_relaxation_time_by_axis_1e18_per_ohm_m_s": {"best conducting": {"300 K": [0.087, 0.86, 8.4, 68], "600 K": [0.81, 0.99, 7.1, 68], "900 K": [3.8, 3.5, 7.0, 67]}, "second": {"300 K": [0.028, 0.28, 2.9, 22], "600 K": [0.29, 0.44, 3.2, 23], "900 K": [1.6, 1.7, 3.6, 23]}, "third": {"300 K": [0.011, 0.1, 1.0, 9.6], "600 K": [0.27, 0.21, 1.0, 9.8], "900 K": [1.5, 1.3, 1.3, 10]}}, "undoped_seebeck_coefficient_microvolt_per_K": {"300 K": 214, "600 K": 128, "900 K": 96}, "undoped_seebeck_coefficient_with_scattering_by_density_of_states_microvolt_per_K": {"300 K": 330, "600 K": 223, "900 K": 178}, "undoped_seebeck_coefficient_by_axis_microvolt_per_K": {"best conducting": {"300 K": 195, "600 K": 159, "900 K": 160}, "second": {"300 K": 492, "600 K": 297, "900 K": -186}, "third": {"300 K": -144, "600 K": -176, "900 K": 228}}, "undoped_conductivity_over_relaxation_time_1e18_per_ohm_m_s": {"300 K": 0.011, "600 K": 0.47, "900 K": 2.3}, "undoped_conductivity_over_relaxation_time_by_axis_1e18_per_ohm_m_s": {"best conducting": {"300 K": 0.02, "600 K": 0.84, "900 K": 3.8}, "second": {"300 K": 0.0074, "600 K": 0.32, "900 K": 1.6}, "third": {"300 K": 0.0047, "600 K": 0.26, "900 K": 1.5}}, "undoped_carriers_of_each_sign_per_cm3": {"300 K": 8.3e+16, "600 K": 3.8e+18, "900 K": 2e+19}, "fermi_level_above_the_conduction_band_bottom_eV": {"300 K": [-0.09, -0.02, 0.07, 0.23], "600 K": [-0.15, -0.1, 0.02, 0.21], "900 K": [-0.18, -0.16, -0.04, 0.18]}, "conductivity_mass_in_electron_masses": {"300 K": [0.68, 0.68, 0.68, 0.85], "600 K": [0.73, 0.73, 0.75, 0.84], "900 K": [0.79, 0.79, 0.8, 0.85]}, "seebeck_mass_in_electron_masses": {"300 K": [1.0, 1.0, 1.0, 2.8], "600 K": [1.4, 1.4, 1.6, 2.5], "900 K": [1.9, 1.9, 2.0, 2.3]}, "highest_power_factor_over_relaxation_time_1e10_W_per_m_K2_s": {"300 K": 22, "600 K": 57, "900 K": 89}, "doping_at_that_power_factor_per_cm3": {"300 K": 1e+21, "600 K": 1e+21, "900 K": 1e+21}, "seebeck_coefficient_at_that_power_factor_microvolt_per_K": {"300 K": -81, "600 K": -130, "900 K": -164}, "with_a_coefficient_of_at_least_100_microvolt_per_K": {"highest_power_factor_over_relaxation_time_1e10_W_per_m_K2_s": {"300 K": 8.1}, "doping_at_that_power_factor_per_cm3": {"300 K": 2e+20}, "seebeck_coefficient_at_that_power_factor_microvolt_per_K": {"300 K": -100}}, "gap_of_these_bands_eV": 0.28}, "ground_state": {"method": "r²SCAN", "program": "dft", "energy_above_hull_meV_per_atom": 34, "magnetic_order": "none"}, "notes_on_the_results": {"notes": ["The bands are r²SCAN's, corrected by a fit to HSE06's own levels at 52 k-points. Near the edges the fit misses a point that is left out of it by about 15 meV, on average.", "The bands have a gap of 0.28 eV, against a gap of 0.20 eV in r²SCAN with spin–orbit coupling. HSE06 was made self-consistent on a thin k-mesh, which can widen a narrow gap by about 0.05 eV.", "Within 0.3 eV of their bottom, the conduction bands have minima at the zone-boundary point k = (0.5, 0, 0) (one valley) and at a point near k = (0.22, 0.5, 0.21) (2 valleys, 0.24 eV higher). Here k is in the reciprocal axes of the conventional cell. Valleys with a barrier of under 15 meV between them count as one.", "The undoped crystal's own electrons and holes change the coefficient by 10 μV/K or more up to 10¹⁸ per cm³ at 300 K, up to 10¹⁹ at 600 K and up to 10²⁰ at 900 K, and the second set's often at heavier doping and lower temperature too. Those values, of which some even have their sign reversed, hang on the gap, and on giving electrons and holes the same relaxation time.", "The highest power factor is sought among the dopings of 10¹⁷ to 10²¹ per cm³ that give the coefficient the carriers' own sign, and leave the Fermi level within 0.5 eV of the gap. At 300, 600 and 900 K it is still rising at one of those limits. At 300 K its coefficient is under 100 μV/K in size, so the carriers' own conduction of heat would leave a poor thermoelectric.", "The remaining notes are on the crystal's structure and ground state.", "In r²SCAN, a gap as narrow as this crystal's is often half the real one, or less."]}, "run_times": {"this_property": ["r²SCAN+SOC single point with band energies, 11 runs (12 atoms, 90 k-points): from 18 s (bands at 23 k-points) to 51 s (bands at 98 k-points) on 16 vCPUs, summing to 6.2 min.", "Gaussian-process model of a hybrid's correction to the bands, 4 runs: 1 to 2 s each on 4 vCPUs (AMD EPYC), summing to 6 s.", "HSE06+SOC single point with band energies, 4 runs (12 atoms, 3×3×3 k-mesh, light settings): from 97 s (bands at 9 k-points) to 3.5 min (bands at 12 k-points) on 16 vCPUs, summing to 11 min.", "BoltzTraP2, band interpolation and Boltzmann transport (12 atoms, 8 bands, 604 irreducible k-points): 26 s on 4 vCPUs (AMD EPYC).", "BoltzTraP2, band interpolation and search for valleys (12 atoms, 8 bands, 604 irreducible k-points): 23 s on 4 vCPUs (AMD EPYC).", "Together these used 4.7 vCPU-hours."]}}